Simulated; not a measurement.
{"formula": "Sn4Se3S2", "space_group": "C2/m", "property": "surface energy and work function", "of": {"face": "(1 0 1)", "termination": "Sn4Se3S2, with Sn4Se3S2 at 2.80 Å beneath it as cut"}, "method": {"name": "r²SCAN+rVV10 on a slab", "program": "dft", "known_error": "In our r²SCAN tests, work functions were 0.2 eV too low on average and up to 0.7 (37 faces of 16 crystals), and five elements' mean surface energies within 21% of measurement; compounds' are untested."}, "notes": ["The surface stress is rough: in our test on one face of a metal, it went from 0.8 to 1.9 N/m with the mesh and the thickness.", "The cut breaks 4.7 Sn–S (2.68 to 2.77 Å) and 4.7 Sn–Se (2.93 to 2.95 Å) bonds per nm², for the two new faces together.", "The slab is bare and stoichiometric. A learned potential (PET-OMat) chose its cut and starting positions, from which r²SCAN+rVV10 relaxed it, with its middle held. A reconstruction may have been missed, and no other thickness was tried.", "The values leave out spin–orbit coupling."], "caution": "Some of these results are doubtful; see the notes after them.", "values": {"surface_energy_J_per_m2": 0.33, "work_function_eV": 4.76, "tensile_surface_stress_averaged_over_directions_N_per_m": 0.2, "outer_atoms_move_out_from_slab_middle_A": {"Sn": {"least": -0.25, "greatest": -0.06}, "S": {"least": -0.21, "greatest": -0.1}, "Se": {"least": -0.1, "greatest": 0.18}}}, "structure": {"cell": {"a": 13.532, "b": 4.088, "c": 10.129, "beta": 121.91}, "sites": [["Sn", "4i", 0.2089, 0, 0.3165], ["Sn", "4i", 0.4007, 0, 0.1071], ["Se", "2a", 0, 0, 0], ["Se", "4i", 0.19, 0, 0.795], ["S", "4i", 0.3863, 0, 0.6133]], "relaxed_in": "r²SCAN+rVV10", "starting_structure": "a calculated one from the Alexandria database", "slab": {"atoms": 36, "thickness_A": 11.2, "surface_cell": {"a": 4.09, "b": 20.75, "gamma": 90.0}}}, "ground_state": {"method": "r²SCAN+rVV10", "program": "dft", "energy_above_hull_meV_per_atom": 73, "magnetic_order": "none"}, "notes_on_the_results": {"notes": ["The atoms of so soft a crystal can stay where the learned potential left them, with forces under the limit, so the outer atoms' moves are unsure."]}, "run_times": {"this_property": ["The learned potential PET-OMat, first guess at the structure, which DFT may not use (9 atoms): 8 s on 4 vCPUs (AMD EPYC).", "The learned potential PET-OMat, screening and relaxations of candidate slabs, 4 runs (at most 112 atoms): from 36 s (1 face) to 8.6 min (18 faces) on 16 vCPUs, summing to 12 min.", "r²SCAN+rVV10 relaxation in a fixed cell, 5 runs (cell with vacuum): from 38 s (18 atoms, 45 k-points, 6 steps) to 2.3 min (36 atoms, 20 k-points, 17 steps) on 16 vCPUs, summing to 8.4 min.", "r²SCAN+rVV10 single point, 9 runs: from 31 s (9 atoms, 980 k-points) to 4.3 min (18 atoms, 560 k-points) on 16 vCPUs, summing to 11 min.", "r²SCAN+rVV10 single point with band energies (36 atoms, 42 k-points, bands at 17 k-points, cell with vacuum): 91 s on 16 vCPUs (AMD EPYC).", "Together these used 8.8 vCPU-hours.", "These runs were for 5 cuts of its faces together."]}}